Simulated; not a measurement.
{"formula": "Rb3BeCl5", "space_group": "I4/mcm", "property": "effective masses", "method": {"name": "r²SCAN+rVV10 without spin–orbit coupling or phonons, as the bare bands' conductivity masses, averaged over each edge's carriers at 300 K", "program": "The DFT code and BoltzTraP2 26.3.1", "known_error": "We have no test on bands as narrow as its holes', whose masses depend strongly on the functional, and whose real carriers often hop as small polarons, while in our tests the electrons' masses of 12 semiconductors were 8% off HSE06's."}, "notes": ["A carrier's mass is the harmonic mean over directions.", "The distance to the next band is the least at one k-point, among the states within 0.1 eV of the edge.", "Coordinates of k are in the reciprocal axes of the conventional cell.", "The remaining notes are on the crystal's structure and ground state.", "The gap of a halide in r²SCAN+rVV10 is typically 25 to 35% too narrow, by our tests."], "values": {"electron_mass_mₑ": 0.41, "electron_density_of_states_mass_mₑ": 0.41, "effective_density_of_conduction_states_at_300_K_per_cm3": 6.5e+18, "conduction_bottom_at": "Γ", "distance_to_the_next_conduction_band_eV": 1.43, "hole_mass_mₑ": 3.5, "hole_masses_by_direction_mₑ": {"in the ab plane": 4.1, "along c": 2.7}, "hole_density_of_states_mass_mₑ": 4.1, "effective_density_of_valence_states_at_300_K_per_cm3": 2.1e+20, "valence_top_at": "zone-boundary point k = (0, 0, 1)", "distance_to_the_next_valence_band_eV": 0.0}, "structure": {"cell": {"a": 8.672, "c": 13.314}, "sites": [["Rb", "4a", 0, 0, 0.25], ["Rb", "8h", 0.1654, 0.6654, 0], ["Be", "4b", 0, 0.5, 0.25], ["Cl", "4c", 0, 0, 0], ["Cl", "16l", 0.1342, 0.6342, 0.3391]], "relaxed_in": "r²SCAN+rVV10", "starting_structure": "a calculated one from the Alexandria database"}, "ground_state": {"method": "r²SCAN+rVV10", "program": "dft", "energy_above_hull_meV_per_atom": 0, "magnetic_order": "none"}, "run_times": {"this_property": ["r²SCAN+rVV10 single point with band energies, 5 runs (18 atoms, 3×3×3 k-mesh): from 6 s (bands at 18 k-points) to 24 s (bands at 320 k-points) on 16 vCPUs, summing to 87 s.", "r²SCAN+rVV10 single point with band energies (18 atoms, 3×3×3 k-mesh, bands at 12 k-points): 11 s on 4 vCPUs (AMD EPYC).", "BoltzTraP2, band interpolation and Boltzmann transport (18 atoms, 9 bands, 279 irreducible k-points): 9 s on 4 vCPUs (Intel Xeon).", "Together these used 25 vCPU-minutes."]}}